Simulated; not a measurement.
{"formula": "Pb5Ti5O14", "space_group": "P1", "property": "spin–orbit splittings at the band edges", "method": {"name": "r²SCAN with spin–orbit coupling", "program": "dft", "known_error": "In our tests on 11 semiconductors with no atom heavier than tellurium, r²SCAN's split-off energies were typically 5% under the measured ones (in Carrier and Wei, arXiv:cond-mat/0403409), while its gaps are usually too narrow, and its spin splittings have had only one test against measurement (Sakano et al., arXiv:1205.3005)."}, "notes": ["The bands, and so the gap, were made self-consistent with spin–orbit coupling, with no atom moved.", "Coordinates of k are in the reciprocal axes of the conventional cell.", "The remaining notes are on the crystal's structure and ground state.", "In our tests on oxides, the gap in r²SCAN with a U missed measured ones by 0.5 eV on average, and was about as often too wide as too narrow."], "caution": "Some of these results are doubtful; see the notes after them.", "values": {"r²SCAN_gap_without_the_coupling_eV": 0.68, "r²SCAN_gap_with_the_coupling_eV": 0.74, "valence_top_at": "near k = (−0.15, 0.02, 0.42)", "conduction_bottom_at": "near k = (0.23, 0.24, 0)", "valence_spin_splitting_meV": 18, "conduction_spin_splitting_meV": 2}, "structure": {"cell": {"a": 5.984, "b": 7.084, "c": 8.531, "alpha": 77.28, "beta": 72.55, "gamma": 82.97}, "sites": [["Pb", "1a", 0, 0, 0], ["Pb", "1a", 0.1809, 0.8261, 0.6362], ["Pb", "1a", 0.4118, 0.6263, 0.2192], ["Pb", "1a", 0.6119, 0.4287, 0.8151], ["Pb", "1a", 0.8041, 0.2217, 0.4086], ["Ti", "1a", 0.0508, 0.523, 0.0136], ["Ti", "1a", 0.227, 0.3495, 0.6018], ["Ti", "1a", 0.4349, 0.1352, 0.2091], ["Ti", "1a", 0.617, 0.9587, 0.7981], ["Ti", "1a", 0.8342, 0.7418, 0.4049], ["O", "1a", -0.0099, 0.2012, 0.6758], ["O", "1a", -0.0027, 0.682, 0.1818], ["O", "1a", 0.0919, 0.5851, 0.4852], ["O", "1a", 0.1906, 0.4904, 0.7849], ["O", "1a", 0.2019, 0.9861, 0.2852], ["O", "1a", 0.3009, 0.3759, 0.0864], ["O", "1a", 0.3985, 0.2872, 0.383], ["O", "1a", 0.42, 0.7749, 0.8882], ["O", "1a", 0.4811, 0.1855, 0.6855], ["O", "1a", 0.6007, 0.0796, 0.9834], ["O", "1a", 0.6085, 0.5835, 0.4812], ["O", "1a", 0.6922, 0.9775, 0.2859], ["O", "1a", 0.7958, 0.8845, 0.5874], ["O", "1a", 0.7959, 0.3962, 0.0804]], "relaxed_in": "r²SCAN+U (U = 1.4 eV on Ti)", "starting_structure": "a calculated one from the Alexandria database"}, "ground_state": {"method": "r²SCAN+U", "program": "dft", "energy_above_hull_meV_per_atom": 108, "magnetic_order": "none"}, "notes_on_the_results": {"notes": ["In so narrow a gap the coupling may have inverted the bands, which this calculation doesn't check.", "Without the coupling, neither edge is a threefold level that lies clear of the other bands, so no split-off energy is given.", "Spins at the valence edge: the band's two branches lie 18 meV apart. The edge lies 0.159 Å⁻¹ from the zone-boundary point k = (0, 0, 0.5), where time reversal makes them meet, and 9.5 meV higher than the band there. Near that point they part by 2αk, with α of 0.15 eV Å roughly along [1 −3 0], 0.12 roughly along [3 1 −3], and next to nothing at right angles to both. But the edge lies in a direction in which they part far less, so it has been moved by something else, and no linear coefficient describes it.", "Spins at the conduction edge: the band's two branches lie 2.4 meV apart. The edge is a valley away from the k-points at which time reversal makes them meet, so it has no linear coefficient."]}, "run_times": {"this_property": ["r²SCAN single point (24 atoms, 32 k-points): 34 s on 4 vCPUs (Intel Xeon 6975P-C).", "r²SCAN single point (24 atoms, 144 k-points): 35 s on 16 vCPUs (AMD EPYC).", "r²SCAN single point with band energies, 2 runs (24 atoms, 72 k-points): 33 s (bands at 67 k-points) and 63 s (bands at 239 k-points) on 16 vCPUs (AMD EPYC).", "r²SCAN+SOC single point with band energies (24 atoms, 48 k-points, with a search for the band edges over many further k-points): 2.3 min on 16 vCPUs (AMD EPYC).", "Together these used 75 vCPU-minutes."]}}